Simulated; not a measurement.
{"reaction": "TiCp(NMe2)3 + H2 → TiH(NMe2)3 + CpH", "what": "Exchange of Cp in (cyclopentadienyl)tris(dimethylamido)titanium with H2, in the gas", "ligands": {"Cp": "cyclopentadienyl", "NMe2": "dimethylamido"}, "about": "Each species is calculated as one uncharged molecule in vacuum, in its lowest form found, whatever its form in a real solid, liquid or vapour. Molecules are chosen to fill series, and some have never been made.", "series": ["Exchange of Cp in TiCp(NMe2)3 with a co-reactant, in the gas"], "method": {"program": "The DFT code, in Gaussian basis sets, with all electrons and scalar relativity (X2C).", "structures": "Shapes, conformers and spins were searched with the learned potential OrbMol-v2. The lowest few of each spin were then relaxed in PBE0-D3(BJ), which also gave the harmonic vibrations. That used x2c-TZVPPall on C and H, and the energies' basis on other atoms.", "energies": "Single points on those structures, each with a search for lower electronic states, in x2c-TZVPPall (quadruple zeta from K on) with added diffuse functions, and with no counterpoise correction. Open shells are unrestricted, and so is a singlet where that lowers it. Each species has the spin that is lowest in ωB97M-V, which is the main method. ωB97M(2) is a double hybrid.", "CCSD(T)": "On restricted Hartree–Fock orbitals, in x2c-TZVPPall, plus MP2's change on going to x2c-QZVPPall with added diffuse functions. Hf to Hg instead have cc-pwCVTZ-PP and cc-pwCVQZ-PP, with core potentials. The valence is correlated, with any shells just under it, and the rest is frozen. It isn't extrapolated to a complete basis.", "thermal_terms": "An ideal gas at 1 bar, of rigid rotors with PBE0-D3(BJ)'s unscaled harmonic vibrations. The entropy of modes under about 100 cm⁻¹ is damped by Grimme's formula. Only one conformer counts, so entropies and free energies of floppy molecules are rough. All the methods share these terms, and the spin–orbit shift.", "charges_and_bond_orders": "Intrinsic charges and spin populations come from the DFT code's own form of intrinsic atomic orbitals, and bond orders are Wiberg–Mayer indices in similar orbitals.", "spin_orbit_coupling": "Only degenerate radicals' first-order lowering is counted, from their PBE0 orbitals, or for a free atom from the DFT code's built-in PBE atom."}, "check_against_measurements": "This reaction counts as unchecked, as the check had too few cases like it. On 30 measured exchange enthalpies (nearly all the mean, per ligand, of replacing all of a centre's halides, methyls or hydrides with HF or water), ωB97M-V is off by a mean of 5 kJ/mol (11%), and passes the marks that were set beforehand.", "check_of_the_search": "Of 139 random reactions that were searched again, with 2.5 times the effort and other random starts, 0 of 263 species and 2 of 32 saddles came out over 4 kJ/mol lower. The largest fall in a barrier was 41 kJ/mol (13%). The reaction enthalpies moved by a mean of 0.1 kJ/mol (0.04%). That leaves out 1 whose repeat hadn't ended.", "products_less_reactants": {"enthalpy_at_298_K_kJ_per_mol": {"ωB97M-V": 134.9, "PBE0-D3(BJ)": 136.6, "r²SCAN-D4": 145.1, "ωB97M(2)": 157.4, "CCSD(T)": 153.9}, "agreement": "The 5 values agree on its sign. They span 23 kJ/mol, or 17% of ωB97M-V's.", "its_parts_kJ_per_mol": {"ωB97M-V electronic energy": 130.1, "spin–orbit shift": 0.0, "PBE0-D3(BJ) zero-point energy": 9.4, "heating to 298 K": -4.6}, "PBE0-D3(BJ)_entropy_at_298_K_J_per_mol_K": 69, "ωB97M-V_Gibbs_energy_at_1_bar_kJ_per_mol": {"298 K": 114, "500 K": 101, "700 K": 88}, "D3(BJ)_dispersion's_part_of_PBE0's_value_kJ_per_mol": 28.2}, "barrier": {"path": "One step, in the reactant's spin, in which one molecule of the co-reactant binds to the centre, and passes a hydrogen to the leaving ligand's donor atom. No other mechanism was searched, and one may be faster.", "search": "It's the lowest found in 40 tries with the learned potential OrbMol-v2, refined in PBE0-D3(BJ). Only the potential's own saddle, which lies close by, was followed downhill to both sides.", "check_against_measurements": "This kind of step is unchecked, as the check had no such case. A check on 9 measured activation energies (of β-hydride elimination from alkyls of B, Al and Ga, and of the decay of SiH4, Si2H6 and GeH4) missed its marks, as only 5 gave a saddle in PBE0. With ωB97M-V added for such saddles, 9 of the same cases give one, and ωB97M-V is off by a mean of 10 kJ/mol (6.3%), and most on Si2H6, whose saddle lies under its products. Its changes between like molecules are 83% off, and too few are clear for a verdict.", "from_the_separate_reactants_to_the_saddle_without_tunnelling": {"enthalpy_at_298_K_kJ_per_mol": {"ωB97M-V": 201.5, "PBE0-D3(BJ)": 177.7, "r²SCAN-D4": 177.5, "ωB97M(2)": 210.3, "CCSD(T)": 208.6}, "agreement": "The 5 values agree on its sign. They span 33 kJ/mol, or 16% of ωB97M-V's.", "its_parts_kJ_per_mol": {"ωB97M-V electronic energy": 204.3, "spin–orbit shift": 0.0, "PBE0-D3(BJ) zero-point energy": 2.8, "heating to 298 K": -5.6}, "PBE0-D3(BJ)_entropy_at_298_K_J_per_mol_K": -107, "ωB97M-V_Gibbs_energy_at_1_bar_kJ_per_mol": {"298 K": 234, "500 K": 257, "700 K": 282}, "D3(BJ)_dispersion's_part_of_PBE0's_value_kJ_per_mol": -2.6}, "saddle_in_PBE0-D3(BJ)": {"imaginary_wavenumber_cm⁻¹": 1012, "breaking": [{"bond": "H–H", "length_Å": 1.048, "order": 0.38}, {"bond": "Ti–C", "length_Å": 3.624, "order": 0.08}], "forming": [{"bond": "C–H", "length_Å": 1.371, "order": 0.42}, {"bond": "Ti–H", "length_Å": 1.841, "order": 0.4}], "moving_hydrogen's_intrinsic_charge_e": 0.19, "centre's_intrinsic_charge_e": 1.26, "atoms_Å": "Ti 0.000 0.000 0.000; C -3.414 -0.688 1.000; C -3.068 -0.459 2.377; C -2.341 0.701 2.443; C -2.313 1.298 1.140; C -3.038 0.498 0.278; H -4.133 -1.416 0.651; H -3.229 -1.161 3.183; H -1.869 1.108 3.326; H -1.881 2.262 0.909; H -3.227 0.672 -0.771; C -1.059 1.582 -2.186; N -0.304 0.407 -1.825; C 0.223 -0.256 -2.990; H -1.407 2.122 -1.305; H -0.447 2.275 -2.780; H -1.942 1.329 -2.790; H 0.821 -1.121 -2.708; H 0.863 0.420 -3.576; H -0.582 -0.595 -3.656; C 2.686 -1.306 0.377; N 1.313 -1.345 -0.050; C 0.927 -2.651 -0.526; H 2.953 -0.306 0.714; H 3.361 -1.578 -0.446; H 2.873 -2.014 1.196; H 1.554 -2.968 -1.371; H -0.114 -2.657 -0.858; H 1.024 -3.409 0.263; C 1.284 2.730 0.377; N 0.877 1.431 0.828; C 1.090 1.202 2.234; H 1.107 2.835 -0.693; H 2.353 2.900 0.561; H 0.735 3.528 0.899; H 0.559 1.939 2.851; H 2.157 1.246 2.494; H 0.718 0.213 2.527; H -1.103 -1.220 0.828; H -2.148 -1.164 0.772"}}, "rates": {"method": "Transition-state theory for this one path, with no tunnelling or recrossing, for a free precursor molecule in 100 Pa of the co-reactant. It's capped where the step or its reverse would outrun the collisions of hard spheres 5 Å across. It's the forward rate alone, in the high-pressure limit, so a small molecule at a reactor's pressure can be far slower, and a surface far faster. The rates aren't checked against measurements, and an error of 10 kJ/mol changes one 8-fold at 300 °C. The methods share their entropies, whose error can be tenfold too, and isn't in the spread.", "200 °C": {"log10_of_the_rate_per_s": {"ωB97M-V": -18.1, "PBE0-D3(BJ)": -15.4, "r²SCAN-D4": -15.4, "ωB97M(2)": -19.0, "CCSD(T)": -18.8}, "spread_across_methods_in_powers_of_ten": 3.6, "in_ωB97M-V": {"set_by": "the saddle", "ΔH_kJ_per_mol": 199, "log10_of_the_prefactor_of_exp(−ΔH/RT)_per_s": 4.0}}, "300 °C": {"log10_of_the_rate_per_s": {"ωB97M-V": -14.2, "PBE0-D3(BJ)": -12.0, "r²SCAN-D4": -12.0, "ωB97M(2)": -15.0, "CCSD(T)": -14.8}, "spread_across_methods_in_powers_of_ten": 3.0, "in_ωB97M-V": {"set_by": "the saddle", "ΔH_kJ_per_mol": 199, "log10_of_the_prefactor_of_exp(−ΔH/RT)_per_s": 3.9}}, "400 °C": {"log10_of_the_rate_per_s": {"ωB97M-V": -11.5, "PBE0-D3(BJ)": -9.6, "r²SCAN-D4": -9.6, "ωB97M(2)": -12.2, "CCSD(T)": -12.0}, "spread_across_methods_in_powers_of_ten": 2.5, "in_ωB97M-V": {"set_by": "the saddle", "ΔH_kJ_per_mol": 198, "log10_of_the_prefactor_of_exp(−ΔH/RT)_per_s": 3.9}}}, "species": [{"species": "TiCp(NMe2)3", "name": "(cyclopentadienyl)tris(dimethylamido)titanium", "formula": "C11H23N3Ti", "spin": "singlet", "starts_relaxed": {"by the learned potential": 32, "by DFT, until clearly higher": 1}, "in_PBE0-D3(BJ)": {"bonds_to_the_centre": [{"ligand": "Cp", "count": 1, "binds": "by 5 of its 5 possible donor atoms", "distances_Å": {"Ti–C": [2.398, 2.406, 2.423, 2.423, 2.426]}, "sum_of_those_bonds'_orders": 0.98, "ligand's_intrinsic_charge_e": -0.41}, {"ligand": "NMe2", "count": 3, "distances_Å": {"Ti–N": 1.914}, "bond_order": 1.0, "relaxed_force_constant_N_per_m": 287, "ligand's_intrinsic_charge_e": -0.29}], "angles_degrees": {"Cp–Ti–N": [114, 116, 118], "N–Ti–N": [100, 101, 104]}, "centre's_charge_e": {"intrinsic": 1.3, "Bader": 2.04}, "dipole_moment_D": 0.3, "highest_filled_level_eV": -5.57, "orbital_gap_eV": 4.82, "zero_point_energy_kJ_per_mol": 867.5, "entropy_at_298_K_J_per_mol_K": 587, "strongest_harmonic_infrared_bands_[cm⁻¹,km/mol]": [[996, 369], [1279, 119], [2957, 392], [2966, 429], [2997, 217]], "atoms_Å": "Ti 0.000 0.000 0.000; C -2.098 -1.145 0.419; C -1.461 -0.974 1.669; C -1.380 0.403 1.929; C -1.965 1.088 0.841; C -2.418 0.129 -0.084; H -2.305 -2.081 -0.074; H -1.076 -1.761 2.299; H -0.929 0.864 2.794; H -2.033 2.160 0.737; H -2.892 0.331 -1.031; C -0.766 1.635 -2.371; N -0.024 0.522 -1.841; C 0.642 -0.191 -2.903; H -1.235 2.218 -1.578; H -0.108 2.316 -2.930; H -1.553 1.309 -3.068; H 1.196 -1.043 -2.513; H 1.346 0.462 -3.440; H -0.078 -0.566 -3.646; C 2.423 -1.590 -0.171; N 0.988 -1.649 0.016; C 0.595 -3.023 0.190; H 2.760 -0.564 -0.307; H 2.730 -2.172 -1.054; H 2.955 -2.019 0.691; H 0.855 -3.623 -0.694; H -0.474 -3.124 0.352; H 1.114 -3.481 1.046; C 1.817 2.413 0.051; N 1.304 1.229 0.683; C 1.785 1.104 2.034; H 1.484 2.471 -0.984; H 2.918 2.420 0.056; H 1.495 3.330 0.569; H 1.441 1.927 2.680; H 2.884 1.112 2.061; H 1.458 0.164 2.482"}}, {"species": "H2", "name": "hydrogen", "formula": "H2", "smiles": "[H][H]", "spin": "singlet"}, {"species": "TiH(NMe2)3", "name": "tris(dimethylamido)hydridotitanium", "formula": "C6H19N3Ti", "spin": "singlet", "starts_relaxed": {"by the learned potential": 32, "by DFT, until clearly higher": 1}, "in_PBE0-D3(BJ)": {"bonds_to_the_centre": [{"ligand": "H", "count": 1, "distances_Å": {"Ti–H": 1.736}, "bond_order": 0.77, "relaxed_force_constant_N_per_m": 151, "ligand's_intrinsic_charge_e": -0.39}, {"ligand": "NMe2", "count": 3, "distances_Å": {"Ti–N": 1.88}, "bond_order": 1.03, "relaxed_force_constant_N_per_m": 323, "ligand's_intrinsic_charge_e": -0.28}], "angles_degrees": {"H–Ti–N": [107], "N–Ti–N": [112]}, "centre's_charge_e": {"intrinsic": 1.22, "Bader": 2.03}, "dipole_moment_D": 1.99, "highest_filled_level_eV": -6.28, "orbital_gap_eV": 5.75, "zero_point_energy_kJ_per_mol": 659.5, "entropy_at_298_K_J_per_mol_K": 513, "strongest_harmonic_infrared_bands_[cm⁻¹,km/mol]": [[640, 269], [985, 409], [1647, 376], [2977, 563], [3018, 201]], "atoms_Å": "Ti 0.000 0.000 0.000; H -0.969 1.381 0.409; C 2.142 0.970 1.492; N 1.290 -0.187 1.354; C 1.583 -1.230 2.295; H 3.198 0.719 1.324; H 1.864 1.745 0.768; H 2.057 1.420 2.490; H 0.915 -2.079 2.145; H 1.470 -0.883 3.332; H 2.615 -1.591 2.184; C 2.153 0.474 -2.105; N 0.792 0.356 -1.667; C -0.174 0.581 -2.716; H 2.838 0.292 -1.276; H 2.363 1.473 -2.511; H 2.384 -0.253 -2.896; H -1.195 0.501 -2.327; H -0.074 1.583 -3.151; H -0.069 -0.152 -3.529; C -1.833 -1.741 1.169; N -1.149 -1.486 -0.077; C -1.508 -2.400 -1.125; H -1.544 -1.004 1.927; H -2.922 -1.672 1.055; H -1.597 -2.738 1.566; H -0.964 -2.164 -2.040; H -1.269 -3.437 -0.850; H -2.584 -2.361 -1.345"}}, {"species": "CpH", "name": "cyclopentadiene", "formula": "C5H6", "smiles": "C1=CCC=C1", "spin": "singlet"}], "run_times": ["search over shapes, conformers and spins, with the learned potential OrbMol-v2, 4 runs (2 to 38 atoms): 10 to 290 s each on 4 vCPUs (AMD EPYC, Intel Xeon).", "PBE0-D3(BJ) relaxations and vibrations, in the DFT code, 2 runs (29 to 38 atoms): 170 to 361 s each on 16 vCPUs (AMD EPYC).", "single points in four functionals, with PBE0's charges and bond orders, in the DFT code, 3 runs (29 to 40 atoms): 100 to 362 s each on 16 vCPUs (AMD EPYC).", "PBE0-D3(BJ) relaxations and vibrations, in the DFT code, 2 runs (2 to 11 atoms): 3 to 23 s each on 4 vCPUs (AMD EPYC).", "single points in four functionals, with PBE0's charges and bond orders, in the DFT code, 2 runs (2 to 11 atoms): 10 to 40 s each on 4 vCPUs (AMD EPYC).", "CCSD(T) in a triple-zeta basis, and MP2 in a quadruple-zeta one, in the DFT code, 3 runs (29 to 40 atoms): 39 to 127 s each on one H200.", "CCSD(T) in a triple-zeta basis, and MP2 in a quadruple-zeta one, in the DFT code (2 atoms): 3 s on 4 vCPUs (AMD EPYC).", "CCSD(T) in a triple-zeta basis, and MP2 in a quadruple-zeta one, in the DFT code (11 atoms): 24 s on 8 vCPUs (AMD EPYC).", "search for the saddle point, with the learned potential OrbMol-v2 (40 atoms): 1,650 s on 4 vCPUs (AMD EPYC).", "PBE0-D3(BJ) saddle search and vibrations, in the DFT code (40 atoms): 236 s on 16 vCPUs (AMD EPYC)."]}